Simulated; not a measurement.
{"pair": "Cr–Nb", "atomic_numbers": [24, 41], "series": ["Short-range repulsion between Cr and another atom", "Short-range repulsion between Nb and another atom"], "about": "The energy of two neutral atoms as they're pushed together, over that of the separate atoms in the same method. It sets how an ion scatters and slows in plasma etching, sputtering and implantation. Each value is that of the lowest electronic state found with the nuclei at rest. A real collision can be too fast to stay in that state, and can eject electrons, and in a solid the neighbours change the last few eV.", "method": "All-electron calculations in PySCF, spin-unrestricted, with scalar relativity (spin-free X2C), Gaussian nuclei, density fitting and no spin–orbit coupling. The basis is Dyall's uncontracted all-electron triple-zeta one, to which we added even-tempered diffuse functions, and d and f functions in its gaps. It has no counterpoise correction. Of the functionals, r²SCAN is the main one, and only ωB97M-V has a term for dispersion.", "search": "At each distance r²SCAN searched the spins and the numbers of filled σ, π, δ and φ orbitals, in the like double-zeta basis, with real orbitals and the symmetry C2v. It moved one electron at a time, tried the neighbouring distances' configurations and orbitals, and tried opposite spins on the two atoms. The other methods ranked up to twelve of its configurations within 2 eV of its lowest, in that basis. Its own lowest few and each of theirs were then run in the triple-zeta basis, where each method gives its lowest. They all start from r²SCAN's orbitals, so they can miss a state that it puts higher or lacks, as where Hartree–Fock would part the two spins further, or slide into another of the same symmetry. No solution's stability was tested, so one may be a saddle point, and too high. For each free atom, up to eight within 2 eV were run in every method. A d-block atom was also run from every high-spin filling of its s and d orbitals, and of their hybrids. Under about 100 eV, Hartree–Fock then made a like search of its own for the pair, and gives the lower of its two results. MP2 and CCSD(T) weren't run on that search's states.", "correlated_methods": "CCSD(T) is unrestricted MP2 in the triple-zeta basis, plus the difference between CCSD(T) and MP2 in the double-zeta one, without its highest empty orbitals. For the pair it's the lowest over the configurations that are lowest in r²SCAN, ωB97M-V or MP2. A run with an amplitude over 0.6 has broken down, and isn't counted, for the pair or for an atom. CCSD(T) also needs the same Hartree–Fock determinant in both bases. So under 100 eV it isn't given where a jump in the difference between their MP2 correlation energies suggests otherwise, as at about 0.2% of points. MP2 and CCSD(T) correlate the outer 27 of the 65 electrons, and are given only at distances where a gap still lies between those and the rest. In MP2 tests of four heavy pairs that freeze shallow shells, that raised the repulsion by up to 4% at 20 to 110 eV, and by up to 16% at a few eV.", "formulas": "ZBL, Kr–C and Molière aren't calculations of this pair. They're the general screened Coulomb formulas that simulators of sputtering and implantation use, with the last two on Firsov's screening length, as in SDTrimSP's manual (Mutzke et al., report IPP 2019-02).", "numerical_checks": "A sample of 89 pairs was searched again, about twice as widely. Atoms with open d shells are the hardest to search, and there is one such atom in 39 of those pairs, and two in 14. Of the sample's 1845 distances, the second search was over 0.05 eV lower at 5 (at worst by 0.08 eV, for Mg–La at 2.2 Å, or 4% of its energy of 2.11 eV), and the first at 4 (at worst by 0.12 eV, for Br–Zr at 2 Å, or 7.1% of its energy of -1.67 eV). At 24 test geometries of 12 pairs, a much finer grid, exact integrals on the same density, and dropping fewer nearly dependent functions each moved r²SCAN's repulsion by at most 0.004 eV, and at most 0.7%.", "lab_check": "This sort of pair hasn't been checked against measurements, which we have only for pairs of noble gases. Pairs of noble gases missed our check against 26 curves of 14 pairs, which were fitted to the scattering of fast beams between 1954 and 1974, and mostly come from one review (Leonas, Sov. Phys. Usp. 15, 266 (1973)). At the middles of those curves, from 0.4 to 78 eV, r²SCAN's closest approach is off by a mean 5.4% (the mark was 5%, the signed mean is +3.7% and the worst 13%), CCSD(T)'s by 5.4% and the ZBL formula's by 9.7%. In its changes between pairs, of a mean 0.61 Å, r²SCAN is off by 21% (the mark was a third), with the right sign in 219 of the 222 over 0.1 Å.", "doubts": ["Some of these results are doubtful; see the notes after them."], "free_atoms_in_r²SCAN": {"Cr": {"spin": 6, "highest_filled_level_eV": -3.82}, "Nb": {"spin": 5, "highest_filled_level_eV": -3.62}}, "energies_eV": [{"distance_Å": 0.25, "r²SCAN": 10108.4, "LDA": 10084.8, "PBE0": 10102.4, "ωB97M-V": 10106.9, "Hartree–Fock": 10117.7, "ZBL": 10250.0, "Kr–C": 10087.5, "Molière": 10097.4}, {"distance_Å": 0.3, "r²SCAN": 6711.2, "LDA": 6691.2, "PBE0": 6707.6, "ωB97M-V": 6711.1, "Hartree–Fock": 6724.7, "ZBL": 6643.1, "Kr–C": 6582.8, "Molière": 6824.3}, {"distance_Å": 0.35, "r²SCAN": 4465.7, "LDA": 4450.4, "PBE0": 4462.6, "ωB97M-V": 4465.3, "Hartree–Fock": 4473.5, "MP2": 4469.3, "CCSD(T)": 4470.1, "ZBL": 4494.3, "Kr–C": 4473.5, "Molière": 4826.7}, {"distance_Å": 0.4, "r²SCAN": 3098.4, "LDA": 3085.9, "PBE0": 3096.4, "ωB97M-V": 3098.1, "Hartree–Fock": 3106.0, "MP2": 3100.9, "CCSD(T)": 3101.7, "ZBL": 3144.2, "Kr–C": 3135.6, "Molière": 3524.9}, {"distance_Å": 0.45, "r²SCAN": 2225.3, "LDA": 2214.0, "PBE0": 2223.8, "ωB97M-V": 2225.1, "Hartree–Fock": 2234.3, "MP2": 2226.2, "CCSD(T)": 2228.1, "ZBL": 2259.8, "Kr–C": 2253.2, "Molière": 2634.2}, {"distance_Å": 0.5, "r²SCAN": 1631.2, "LDA": 1620.8, "PBE0": 1629.6, "ωB97M-V": 1630.6, "Hartree–Fock": 1638.9, "MP2": 1631.8, "CCSD(T)": 1633.1, "ZBL": 1660.3, "Kr–C": 1652.8, "Molière": 2002.4}, {"distance_Å": 0.6, "r²SCAN": 920.8, "LDA": 912.8, "PBE0": 919.5, "ωB97M-V": 920.0, "Hartree–Fock": 926.5, "MP2": 920.7, "CCSD(T)": 921.8, "ZBL": 944.0, "Kr–C": 934.8, "Molière": 1199.5}, {"distance_Å": 0.7, "r²SCAN": 525.8, "LDA": 519.2, "PBE0": 525.2, "ωB97M-V": 525.6, "Hartree–Fock": 534.0, "MP2": 523.8, "CCSD(T)": 526.5, "ZBL": 565.5, "Kr–C": 556.8, "Molière": 742.5}, {"distance_Å": 0.8, "r²SCAN": 293.2, "LDA": 287.7, "PBE0": 292.7, "ωB97M-V": 292.8, "Hartree–Fock": 300.3, "MP2": 290.6, "CCSD(T)": 293.1, "ZBL": 352.2, "Kr–C": 344.8, "Molière": 470.1}, {"distance_Å": 0.9, "r²SCAN": 166.3, "LDA": 161.6, "PBE0": 166.0, "ωB97M-V": 166.0, "Hartree–Fock": 173.5, "MP2": 163.1, "CCSD(T)": 166.0, "ZBL": 226.0, "Kr–C": 219.9, "Molière": 302.5}, {"distance_Å": 1.0, "r²SCAN": 95.78, "LDA": 91.54, "PBE0": 95.62, "ωB97M-V": 95.57, "Hartree–Fock": 103.6, "MP2": 92.03, "CCSD(T)": 95.39, "ZBL": 148.6, "Kr–C": 143.4, "Molière": 197.2}, {"distance_Å": 1.1, "r²SCAN": 55.02, "LDA": 50.98, "PBE0": 55.02, "ωB97M-V": 54.95, "Hartree–Fock": 63.55, "MP2": 50.46, "CCSD(T)": 54.54, "ZBL": 99.83, "Kr–C": 95.18, "Molière": 129.8}, {"distance_Å": 1.2, "r²SCAN": 30.65, "LDA": 26.69, "PBE0": 30.8, "ωB97M-V": 30.73, "Hartree–Fock": 39.97, "MP2": 25.01, "CCSD(T)": 30.04, "ZBL": 68.31, "Kr–C": 64.0, "Molière": 86.21}, {"distance_Å": 1.3, "r²SCAN": 15.96, "LDA": 12.06, "PBE0": 16.29, "ωB97M-V": 16.22, "Hartree–Fock": 25.96, "MP2": 9.034, "CCSD(T)": 15.23, "ZBL": 47.52, "Kr–C": 43.48, "Molière": 57.64}, {"distance_Å": 1.4, "r²SCAN": 7.358, "LDA": 3.509, "PBE0": 7.872, "ωB97M-V": 7.82, "Hartree–Fock": 17.34, "MP2": -1.127, "CCSD(T)": 6.504, "ZBL": 33.58, "Kr–C": 29.79, "Molière": 38.77}, {"distance_Å": 1.5, "r²SCAN": 2.645, "LDA": -1.164, "PBE0": 3.346, "ωB97M-V": 3.324, "Hartree–Fock": 11.84, "MP2": -7.565, "CCSD(T)": 1.69, "ZBL": 24.06, "Kr–C": 20.55, "Molière": 26.21}, {"distance_Å": 1.6, "r²SCAN": 0.375, "LDA": -3.404, "PBE0": 1.253, "ωB97M-V": 1.283, "Hartree–Fock": 8.327, "MP2": -11.24, "CCSD(T)": -0.548, "ZBL": 17.46, "Kr–C": 14.25, "Molière": 17.8}, {"distance_Å": 1.8, "r²SCAN": -1.337, "LDA": -4.495, "PBE0": -0.637, "ωB97M-V": -0.613, "Hartree–Fock": 4.49, "MP2": -1.019, "CCSD(T)": -1.94, "ZBL": 9.524, "Kr–C": 6.951, "Molière": 8.301}, {"distance_Å": 2.0, "r²SCAN": -1.629, "LDA": -4.113, "PBE0": -1.1, "ωB97M-V": -1.071, "Hartree–Fock": 2.544, "MP2": -0.311, "CCSD(T)": -2.011, "ZBL": 5.402, "Kr–C": 3.437, "Molière": 3.92}], "closest_approach": {"about": "The turning point of a head-on collision with that energy in the centre-of-mass frame, by interpolating each method's energies.", "values": [{"energy_eV": 1, "distance_Å": {"r²SCAN": 1.564, "LDA": 1.445, "PBE0": 1.617, "ωB97M-V": 1.619, "MP2": 1.375, "CCSD(T)": 1.523, "ZBL": 2.662, "Kr–C": 2.358, "Molière": 2.371}, "formulas'_errors_in_%_of_r²SCAN's_distance": {"ZBL": 70.2, "Kr–C": 50.8, "Molière": 51.6}, "of_the_methods_but_Hartree–Fock": {"spread_in_%_of_r²SCAN's_distance": 15.6, "against_ZBL": "all stop the atoms closer together"}}, {"energy_eV": 3, "distance_Å": {"r²SCAN": 1.489, "LDA": 1.408, "PBE0": 1.512, "ωB97M-V": 1.512, "Hartree–Fock": 1.94, "MP2": 1.354, "CCSD(T)": 1.465, "ZBL": 2.22, "Kr–C": 2.039, "Molière": 2.072}, "formulas'_errors_in_%_of_r²SCAN's_distance": {"ZBL": 49.1, "Kr–C": 36.9, "Molière": 39.1}, "of_the_methods_but_Hartree–Fock": {"spread_in_%_of_r²SCAN's_distance": 10.7, "against_ZBL": "all stop the atoms closer together"}}, {"energy_eV": 10, "distance_Å": {"r²SCAN": 1.363, "LDA": 1.32, "PBE0": 1.368, "ωB97M-V": 1.368, "Hartree–Fock": 1.547, "MP2": 1.292, "CCSD(T)": 1.353, "ZBL": 1.783, "Kr–C": 1.698, "Molière": 1.751}, "formulas'_errors_in_%_of_r²SCAN's_distance": {"ZBL": 30.9, "Kr–C": 24.6, "Molière": 28.5}, "of_the_methods_but_Hartree–Fock": {"spread_in_%_of_r²SCAN's_distance": 5.6, "against_ZBL": "all stop the atoms closer together"}}, {"energy_eV": 30, "distance_Å": {"r²SCAN": 1.203, "LDA": 1.183, "PBE0": 1.204, "ωB97M-V": 1.204, "Hartree–Fock": 1.266, "MP2": 1.176, "CCSD(T)": 1.2, "ZBL": 1.433, "Kr–C": 1.398, "Molière": 1.465}, "formulas'_errors_in_%_of_r²SCAN's_distance": {"ZBL": 19.1, "Kr–C": 16.2, "Molière": 21.8}, "of_the_methods_but_Hartree–Fock": {"spread_in_%_of_r²SCAN's_distance": 2.3, "against_ZBL": "all stop the atoms closer together"}}, {"energy_eV": 100, "distance_Å": {"r²SCAN": 0.992, "LDA": 0.985, "PBE0": 0.992, "ωB97M-V": 0.992, "Hartree–Fock": 1.007, "MP2": 0.986, "CCSD(T)": 0.991, "ZBL": 1.1, "Kr–C": 1.088, "Molière": 1.164}, "formulas'_errors_in_%_of_r²SCAN's_distance": {"ZBL": 10.8, "Kr–C": 9.6, "Molière": 17.3}, "of_the_methods_but_Hartree–Fock": {"spread_in_%_of_r²SCAN's_distance": 0.8, "against_ZBL": "all stop the atoms closer together"}}, {"energy_eV": 300, "distance_Å": {"r²SCAN": 0.796, "LDA": 0.793, "PBE0": 0.796, "ωB97M-V": 0.796, "Hartree–Fock": 0.8, "MP2": 0.794, "CCSD(T)": 0.796, "ZBL": 0.835, "Kr–C": 0.83, "Molière": 0.902}, "formulas'_errors_in_%_of_r²SCAN's_distance": {"ZBL": 5.0, "Kr–C": 4.3, "Molière": 13.3}, "of_the_methods_but_Hartree–Fock": {"spread_in_%_of_r²SCAN's_distance": 0.4, "against_ZBL": "all stop the atoms closer together"}}, {"energy_eV": 1000, "distance_Å": {"r²SCAN": 0.585, "LDA": 0.584, "PBE0": 0.585, "ωB97M-V": 0.585, "Hartree–Fock": 0.586, "MP2": 0.585, "CCSD(T)": 0.585, "ZBL": 0.589, "Kr–C": 0.588, "Molière": 0.637}, "formulas'_errors_in_%_of_r²SCAN's_distance": {"ZBL": 0.7, "Kr–C": 0.4, "Molière": 8.9}, "of_the_methods_but_Hartree–Fock": {"spread_in_%_of_r²SCAN's_distance": 0.3, "against_ZBL": "all stop the atoms closer together"}}, {"energy_eV": 3000, "distance_Å": {"r²SCAN": 0.4047, "LDA": 0.4041, "PBE0": 0.4046, "ωB97M-V": 0.4047, "Hartree–Fock": 0.4051, "MP2": 0.4048, "CCSD(T)": 0.4048, "ZBL": 0.4069, "Kr–C": 0.4065, "Molière": 0.4273}, "formulas'_errors_in_%_of_r²SCAN's_distance": {"ZBL": 0.5, "Kr–C": 0.4, "Molière": 5.6}, "of_the_methods_but_Hartree–Fock": {"spread_in_%_of_r²SCAN's_distance": 0.2, "against_ZBL": "all stop the atoms closer together"}}]}, "momentum_transfer_cross_section": {"about": "The classical scattering integral of 1 − cos θ over the impact area, at that energy in the centre-of-mass frame, by our own quadrature. A calculated curve counts only where it's positive, so the pair's attraction is left out. The nuclear stopping is the energy that the moving atom loses to one at rest, integrated over the impact area, and so is that area times half its loss in a head-on collision. It's for the elements' mean masses, and leaves out electronic stopping.", "values": [{"energy_eV": 100, "area_Å²": {"r²SCAN": 3.52, "LDA": 3.47, "PBE0": 3.51, "ωB97M-V": 3.51, "MP2": 3.48, "CCSD(T)": 3.52, "ZBL": 4.46, "Kr–C": 4.35, "Molière": 4.9}, "formulas'_errors_in_%_of_r²SCAN's_area": {"ZBL": 26.7, "Kr–C": 23.4, "Molière": 39.2}, "nuclear_stopping": {"Cr on Nb": {"energy_in_the_laboratory_eV": 156, "eV_Å²": {"r²SCAN": 253.0, "ZBL": 320.0}}, "Nb on Cr": {"energy_in_the_laboratory_eV": 279, "eV_Å²": {"r²SCAN": 452.0, "ZBL": 572.0}}}}, {"energy_eV": 300, "area_Å²": {"r²SCAN": 2.33, "LDA": 2.31, "PBE0": 2.32, "ωB97M-V": 2.32, "MP2": 2.33, "CCSD(T)": 2.33, "ZBL": 2.65, "Kr–C": 2.62, "Molière": 3.06}, "formulas'_errors_in_%_of_r²SCAN's_area": {"ZBL": 13.9, "Kr–C": 12.5, "Molière": 31.4}, "nuclear_stopping": {"Cr on Nb": {"energy_in_the_laboratory_eV": 468, "eV_Å²": {"r²SCAN": 501.0, "ZBL": 571.0}}, "Nb on Cr": {"energy_in_the_laboratory_eV": 836, "eV_Å²": {"r²SCAN": 895.0, "ZBL": 1020.0}}}}, {"energy_eV": 1000, "area_Å²": {"r²SCAN": 1.33, "LDA": 1.33, "PBE0": 1.33, "ωB97M-V": 1.33, "MP2": 1.34, "CCSD(T)": 1.34, "ZBL": 1.37, "Kr–C": 1.36, "Molière": 1.62}, "formulas'_errors_in_%_of_r²SCAN's_area": {"ZBL": 3.0, "Kr–C": 2.2, "Molière": 21.3}, "nuclear_stopping": {"Cr on Nb": {"energy_in_the_laboratory_eV": 1560, "eV_Å²": {"r²SCAN": 958.0, "ZBL": 986.0}}, "Nb on Cr": {"energy_in_the_laboratory_eV": 2787, "eV_Å²": {"r²SCAN": 1710.0, "ZBL": 1760.0}}}}, {"energy_eV": 3000, "area_Å²": {"r²SCAN": 0.683, "LDA": 0.681, "PBE0": 0.682, "ωB97M-V": 0.683, "MP2": 0.684, "CCSD(T)": 0.684, "ZBL": 0.686, "Kr–C": 0.685, "Molière": 0.785}, "formulas'_errors_in_%_of_r²SCAN's_area": {"ZBL": 0.5, "Kr–C": 0.2, "Molière": 14.9}, "nuclear_stopping": {"Cr on Nb": {"energy_in_the_laboratory_eV": 4679, "eV_Å²": {"r²SCAN": 1470.0, "ZBL": 1480.0}}, "Nb on Cr": {"energy_in_the_laboratory_eV": 8360, "eV_Å²": {"r²SCAN": 2630.0, "ZBL": 2640.0}}}}]}, "electronic_states": {"about": "In r²SCAN. The screening is the energy as a share of the bare nuclei's repulsion. The spin is the excess of electrons with one spin over those with the other, or 2S. Where S² is well over S(S + 1), the determinant mixes several spin states, and its spin needn't be the true ground state's. Other methods' spins are given where their lowest configuration's differs. A dipole is positive if the second atom's end is. The next configuration's energy is over the lowest's, and is given only where one that was run lies within 1 eV. It has to differ in its numbers of σ, π, δ or φ electrons, or of doubly filled orbitals.", "values": [{"distance_Å": 0.25, "screening": 0.178, "electrons": "26 σ, 27 π, 12 δ", "spin": 1, "S²": 0.76, "highest_filled_level_eV": -4.75, "dipole_D": 4.59, "starts_tried": 8}, {"distance_Å": 0.3, "screening": 0.142, "electrons": "27 σ, 26 π, 12 δ", "spin": 3, "S²": 3.76, "highest_filled_level_eV": -5.65, "dipole_D": 2.4, "starts_tried": 15}, {"distance_Å": 0.35, "screening": 0.11, "electrons": "27 σ, 26 π, 12 δ", "spin": 3, "S²": 3.76, "highest_filled_level_eV": -5.65, "dipole_D": 1.96, "starts_tried": 19}, {"distance_Å": 0.4, "screening": 0.0875, "electrons": "27 σ, 27 π, 11 δ", "spin": 3, "S²": 3.76, "highest_filled_level_eV": -5.23, "dipole_D": 1.17, "spin_in_other_methods": {"LDA": 1}, "next_configuration_eV": 0.53, "starts_tried": 27}, {"distance_Å": 0.45, "screening": 0.0707, "electrons": "27 σ, 28 π, 10 δ", "spin": 3, "S²": 3.76, "highest_filled_level_eV": -4.63, "dipole_D": -1.0, "starts_tried": 22}, {"distance_Å": 0.5, "screening": 0.0576, "electrons": "28 σ, 28 π, 9 δ", "spin": 1, "S²": 0.79, "highest_filled_level_eV": -3.5, "dipole_D": -2.48, "next_configuration_eV": 0.89, "starts_tried": 16}, {"distance_Å": 0.6, "screening": 0.039, "electrons": "29 σ, 28 π, 8 δ", "spin": 1, "S²": 0.75, "highest_filled_level_eV": -2.58, "dipole_D": 1.9, "next_configuration_eV": 0.06, "starts_tried": 20}, {"distance_Å": 0.7, "screening": 0.026, "electrons": "29 σ, 28 π, 8 δ", "spin": 1, "S²": 0.76, "highest_filled_level_eV": -2.92, "dipole_D": -0.55, "starts_tried": 10}, {"distance_Å": 0.8, "screening": 0.0166, "electrons": "29 σ, 28 π, 8 δ", "spin": 1, "S²": 0.76, "highest_filled_level_eV": -3.14, "dipole_D": -0.57, "starts_tried": 6}, {"distance_Å": 0.9, "screening": 0.0106, "electrons": "29 σ, 28 π, 8 δ", "spin": 1, "S²": 0.75, "highest_filled_level_eV": -3.04, "dipole_D": -0.57, "starts_tried": 6}, {"distance_Å": 1.0, "screening": 0.00676, "electrons": "29 σ, 28 π, 8 δ", "spin": 1, "S²": 0.75, "highest_filled_level_eV": -2.99, "dipole_D": -0.6, "starts_tried": 6}, {"distance_Å": 1.1, "screening": 0.00427, "electrons": "29 σ, 28 π, 8 δ", "spin": 1, "S²": 0.75, "highest_filled_level_eV": -3.0, "dipole_D": -0.45, "starts_tried": 6}, {"distance_Å": 1.2, "screening": 0.0026, "electrons": "29 σ, 28 π, 8 δ", "spin": 1, "S²": 0.75, "highest_filled_level_eV": -3.06, "dipole_D": -0.19, "starts_tried": 19}, {"distance_Å": 1.3, "screening": 0.00146, "electrons": "29 σ, 28 π, 8 δ", "spin": 1, "S²": 0.75, "highest_filled_level_eV": -3.18, "dipole_D": 0.08, "starts_tried": 23}, {"distance_Å": 1.4, "screening": 0.000727, "electrons": "29 σ, 28 π, 8 δ", "spin": 1, "S²": 0.75, "highest_filled_level_eV": -3.36, "dipole_D": 0.28, "starts_tried": 24}, {"distance_Å": 1.5, "screening": 0.00028, "electrons": "29 σ, 28 π, 8 δ", "spin": 1, "S²": 0.75, "highest_filled_level_eV": -3.57, "dipole_D": 0.43, "starts_tried": 24}, {"distance_Å": 1.6, "screening": 4.23e-05, "electrons": "29 σ, 28 π, 8 δ", "spin": 1, "S²": 0.8, "highest_filled_level_eV": -3.48, "dipole_D": 0.69, "next_configuration_eV": 0.4, "starts_tried": 37}, {"distance_Å": 1.8, "screening": -0.00017, "electrons": "30 σ, 28 π, 7 δ", "spin": 1, "S²": 1.87, "highest_filled_level_eV": -4.19, "dipole_D": 0.15, "next_configuration_eV": 0.86, "starts_tried": 33}, {"distance_Å": 2.0, "screening": -0.00023, "electrons": "30 σ, 28 π, 7 δ", "spin": 1, "S²": 2.73, "highest_filled_level_eV": -4.29, "dipole_D": 0.19, "next_configuration_eV": 0.7, "starts_tried": 32}]}, "convergence_with_the_basis": [{"distance_Å": 0.4, "r²SCAN_eV": {"double_zeta": 3128.2, "triple_zeta": 3098.4, "quadruple_zeta": 3094.7}, "triple_over_quadruple_in_%": 0.1}, {"distance_Å": 0.8, "r²SCAN_eV": {"double_zeta": 297.0, "triple_zeta": 293.2, "quadruple_zeta": 292.3}, "triple_over_quadruple_in_%": 0.3}, {"distance_Å": 1.2, "r²SCAN_eV": {"double_zeta": 31.08, "triple_zeta": 30.65, "quadruple_zeta": 30.47}, "triple_over_quadruple_in_%": 0.6}, {"distance_Å": 1.5, "r²SCAN_eV": {"double_zeta": 2.702, "triple_zeta": 2.645, "quadruple_zeta": 2.589}, "triple_over_quadruple_in_%": 2.2}], "against_VASP": {"about": "How close VASP's PAW files can come. These are other runs than those above: r²SCAN without spin and with Fermi smearing of 0.3 eV, for the pair and its atoms, so that both codes treat spin and occupations alike. The values are free energies. VASP had its PBE-made files, a cubic box of 11 Å and the stated cutoff. Its error is against PySCF with all electrons, and includes those of its frozen cores, its overlapping spheres, its cutoff and its box, and that of PySCF's basis. The box's reached 3.5% in tests with Cs, at 3 eV. VASP's error is given as a percentage only where the all-electron repulsion is over 3 eV. A null is a run that didn't converge or finish, as VASP's may not where its spheres overlap far.", "values": [{"distance_Å": 0.9, "all_electrons_eV": 159.6, "VASP_eV": {"Cr and Nb_pv at 400 eV": 124.7, "Cr_pv and Nb_sv at 400 eV": 144.3, "Cr_sv_GW and Nb_sv_GW at 900 eV": 186.2}, "error_in_%": {"Cr and Nb_pv at 400 eV": -21.9, "Cr_pv and Nb_sv at 400 eV": -9.6, "Cr_sv_GW and Nb_sv_GW at 900 eV": 16.6}}, {"distance_Å": 1.0, "all_electrons_eV": 89.12, "VASP_eV": {"Cr and Nb_pv at 400 eV": 75.69, "Cr_pv and Nb_sv at 400 eV": 84.51, "Cr_sv_GW and Nb_sv_GW at 900 eV": 101.5}, "error_in_%": {"Cr and Nb_pv at 400 eV": -15.1, "Cr_pv and Nb_sv at 400 eV": -5.2, "Cr_sv_GW and Nb_sv_GW at 900 eV": 13.9}}, {"distance_Å": 1.1, "all_electrons_eV": 48.36, "VASP_eV": {"Cr and Nb_pv at 400 eV": 43.58, "Cr_pv and Nb_sv at 400 eV": 46.65, "Cr_sv_GW and Nb_sv_GW at 900 eV": 53.23}, "error_in_%": {"Cr and Nb_pv at 400 eV": -9.9, "Cr_pv and Nb_sv at 400 eV": -3.5, "Cr_sv_GW and Nb_sv_GW at 900 eV": 10.1}}, {"distance_Å": 1.2, "all_electrons_eV": 23.98, "VASP_eV": {"Cr and Nb_pv at 400 eV": 22.8, "Cr_pv and Nb_sv at 400 eV": 22.39, "Cr_sv_GW and Nb_sv_GW at 900 eV": 25.8}, "error_in_%": {"Cr and Nb_pv at 400 eV": -4.9, "Cr_pv and Nb_sv at 400 eV": -6.6, "Cr_sv_GW and Nb_sv_GW at 900 eV": 7.6}}, {"distance_Å": 1.3, "all_electrons_eV": 9.294, "VASP_eV": {"Cr and Nb_pv at 400 eV": 9.771, "Cr_pv and Nb_sv at 400 eV": 8.188, "Cr_sv_GW and Nb_sv_GW at 900 eV": 9.899}, "error_in_%": {"Cr and Nb_pv at 400 eV": 5.1, "Cr_pv and Nb_sv at 400 eV": -11.9, "Cr_sv_GW and Nb_sv_GW at 900 eV": 6.5}}, {"distance_Å": 1.4, "all_electrons_eV": 0.694, "VASP_eV": {"Cr and Nb_pv at 400 eV": 1.827, "Cr_pv and Nb_sv at 400 eV": 0.42, "Cr_sv_GW and Nb_sv_GW at 900 eV": 0.825}}, {"distance_Å": 1.5, "all_electrons_eV": -4.054, "VASP_eV": {"Cr and Nb_pv at 400 eV": -2.807, "Cr_pv and Nb_sv at 400 eV": -3.725, "Cr_sv_GW and Nb_sv_GW at 900 eV": -4.054}}, {"distance_Å": 1.6, "all_electrons_eV": -6.447, "VASP_eV": {"Cr and Nb_pv at 400 eV": -5.354, "Cr_pv and Nb_sv at 400 eV": -5.894, "Cr_sv_GW and Nb_sv_GW at 900 eV": -6.454}}, {"distance_Å": 1.8, "all_electrons_eV": -7.756, "VASP_eV": {"Cr and Nb_pv at 400 eV": -7.221, "Cr_pv and Nb_sv at 400 eV": -7.374, "Cr_sv_GW and Nb_sv_GW at 900 eV": -7.742}}, {"distance_Å": 2.0, "all_electrons_eV": -7.186, "VASP_eV": {"Cr and Nb_pv at 400 eV": -7.03, "Cr_pv and Nb_sv at 400 eV": -7.023, "Cr_sv_GW and Nb_sv_GW at 900 eV": -7.162}}, {"distance_Å": 2.2, "all_electrons_eV": -6.022, "VASP_eV": {"Cr and Nb_pv at 400 eV": -5.99, "Cr_pv and Nb_sv at 400 eV": -5.933, "Cr_sv_GW and Nb_sv_GW at 900 eV": -5.994}}]}, "notes_on_the_results": {"doubts": ["At 1.4, 1.5, 1.6, 1.8 Å a coupled-cluster amplitude is over 0.25, so one determinant describes the pair poorly, and MP2 and CCSD(T) are less sure there.", "At 1.2, 1.3, 1.4, 1.5, 1.6, 2 Å MP2 is over 1.5 eV and over 10% from CCSD(T), so its second order isn't enough there."]}, "run_times": ["a free atom's levels in PySCF, in r²SCAN and then Hartree–Fock, to choose its frozen core, 2 runs (1 atoms): 7 to 13 s each on 16 vCPUs (AMD EPYC).", "all-electron runs of a free atom in PySCF: a search of its configurations in r²SCAN, and then LDA, PBE0, ωB97M-V, Hartree–Fock, MP2 and CCSD(T), 2 runs (1 atoms): 36 to 170 s each on 16 vCPUs (AMD EPYC).", "all-electron runs of the pair at each distance in PySCF: a search of its configurations in r²SCAN, and then LDA, PBE0, ωB97M-V, Hartree–Fock, MP2 and CCSD(T) (2 atoms): 4,541 s on 32 vCPUs (AMD EPYC).", "a search of the pair's configurations, in all-electron Hartree–Fock in PySCF (2 atoms): 1,722 s on 16 vCPUs (AMD EPYC).", "all-electron runs of a free atom in PySCF, from each high-spin filling of its s and d orbitals: r²SCAN, LDA, PBE0, ωB97M-V, Hartree–Fock, MP2 and CCSD(T), 2 runs (1 atoms): 90 to 182 s each on 16 vCPUs (AMD EPYC).", "all-electron r²SCAN single points without spin in PySCF, of the pair and its atoms (2 atoms): 245 s on 16 vCPUs (Intel Xeon)."]}